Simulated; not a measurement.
{"material": "amorphous Ni₆₉Si₃₁", "family": "amorphous metals", "design": {"base": "Ni", "second": "Si", "second_percent": 31, "third": null, "third_percent": 0, "fourth": null, "fourth_percent": 0}, "nominal_atomic_percent": {"Ni": 69.0, "Si": 31.0}, "method": "One cell of this glass, which learned potentials quenched from the melt and DFT then relaxed. One cell's values scatter about the glass's. So fast a quench leaves more disorder than a real glass has, and the composition may really crystallise or unmix. VASP then calculated the cells in r²SCAN at one k-point, without spin. A cell counts as relaxed if no force is over 0.15 eV/Å. For the moduli, our DFT code relaxed the atoms of this cell further, to a tolerance of 0.01 eV/Å, in r²SCAN at one k-point, at VASP's volume and with spin treated as in VASP. No atom moved by more than 0.06 Å. Our DFT code then relaxed the atoms again under each of six strains, at ±1%. A cell gives no moduli if an atom then moves by over 0.15 Å. One k-point is coarse for a metal, so a finer mesh could move the moduli either way. The moduli are Voigt's averages, an upper bound. Neighbours are counted within the mean of their solid-angle shells, and their means are over the atoms. The mean bond length averages each kind of bond's median. The formation energy is from the elements' crystals and molecules, whose runs had their own cutoff and k-meshes, with no correction.", "check_against_measurements": {"summary": "Against measurements on amorphous metals, this method's mean error, and its root-mean-square error in a change, were: density 3% high and 9% (31 cases); Young's modulus 9% low and 17% (58 cases, and 2 with no value). Over amorphous materials of all sorts, they were 1% high and 2% for 50 bond lengths, and 1% high and 13% for 53 coordination numbers. No formation energy or thermal conductivity was compared. Magnetisations were compared almost only for alloys rich in Fe, Co and Ni. The spins start parallel, so a dilute alloy can keep a moment here and really be no ferromagnet, as Co₄₅Y₅₅ did, with 0.12 T. Moduli for which DFT relaxed the atoms under strain, as here, weren't compared with measurements. In those that were, a learned potential proposed how the atoms shift, which relaxes them less fully, and so gives stiffer values. So this record's method is probably further below measured moduli, on average, than that comparison shows.", "properties": {"density": {"bar": "missed, with an error in a change of 9%, against a bar of 5.5% and 80% for predicting no change", "least_change_taken_as_resolved": "10%"}, "Young's modulus": {"bar": "unchecked", "least_change_taken_as_resolved": "22%"}}}, "atoms_in_the_cell": {"Ni": 69, "Si": 31}, "density_g_per_cm3": 7.468, "youngs_modulus_gpa": 121.129, "mean_coordination": 11.8, "mean_bond_length_angstrom": 2.461, "formation_energy_ev_per_atom": -0.39, "bulk_modulus_gpa": 202.276, "shear_modulus_gpa": 43.254, "failures": [], "structure_from_the_learned_potential": {"cubic_cell_side_angstrom": 10.291, "positions_angstrom": {"Ni": [[4.071, 5.828, 3.315], [7.194, 4.182, 6.654], [7.639, 2.858, 4.735], [2.291, 1.172, 2.196], [9.349, 3.079, 6.43], [4.486, 2.162, 1.221], [3.168, 5.485, 0.959], [1.166, 4.051, 9.969], [8.589, 3.64, 8.7], [5.107, 8.282, 9.618], [5.024, 7.605, 5.33], [8.892, 1.096, 8.103], [0.954, 2.564, 7.914], [6.551, 3.625, 0.496], [5.659, 4.435, 4.63], [8.902, 7.038, 3.644], [2.003, 6.947, 2.65], [6.291, 7.419, 7.666], [7.103, 0.509, 4.247], [7.659, 7.31, 9.625], [3.767, 3.046, 3.552], [8.226, 3.28, 2.43], [2.954, 2.637, 6.079], [4.504, 1.107, 7.425], [9.578, 1.593, 3.703], [10.115, 0.562, 1.417], [5.464, 9.041, 2.984], [0.894, 8.214, 4.618], [9.895, 7.203, 7.876], [2.882, 9.142, 6.159], [6.791, 1.663, 6.7], [2.885, 0.797, 4.673], [1.464, 6.549, 6.438], [4.922, 3.536, 7.159], [9.218, 9.572, 4.507], [3.216, 9.73, 8.793], [10.098, 5.419, 2.122], [3.44, 5.131, 5.609], [1.915, 6.072, 8.811], [6.323, 6.723, 3.135], [3.704, 7.255, 7.462], [0.35, 8.572, 2.196], [8.076, 1.806, 0.082], [9.849, 3.96, 4.079], [7.763, 5.581, 1.542], [0.679, 1.341, 5.743], [5.588, 6.117, 0.758], [1.952, 4.562, 3.142], [0.728, 0.13, 8.914], [0.064, 9.469, 6.777], [2.454, 1.706, 9.911], [0.418, 2.919, 1.839], [5.07, 10.126, 5.245], [9.574, 5.785, 9.803], [1.172, 4.168, 5.813], [2.978, 9.085, 3.368], [7.209, 6.493, 5.537], [9.364, 5.523, 5.929], [4.142, 3.738, 9.591], [0.177, 8.279, 9.99], [8.364, 9.618, 0.18], [6.596, 0.116, 8.738], [6.231, 0.278, 1.039], [3.904, 9.786, 1.052], [6.208, 5.07, 8.819], [2.712, 7.855, 0.027], [7.371, 9.459, 6.494], [8.002, 9.11, 2.514], [6.086, 2.326, 2.977]], "Si": [[0.641, 5.977, 4.296], [5.036, 9.208, 7.327], [9.154, 7.787, 5.839], [4.71, 0.954, 9.699], [1.49, 2.575, 4.038], [7.8, 5.003, 3.908], [0.205, 4.807, 7.817], [2.223, 0.782, 7.255], [2.729, 4.162, 7.756], [8.659, 9.087, 8.368], [7.97, 1.06, 2.209], [6.519, 8.228, 1.083], [0.947, 0.002, 3.663], [9.036, 3.946, 0.567], [1.711, 9.839, 0.607], [5.171, 2.192, 5.219], [8.738, 1.006, 5.827], [1.648, 8.283, 8.042], [5.355, 5.679, 6.645], [10.29, 2.018, 9.899], [2.903, 7.214, 4.801], [7.026, 8.489, 4.484], [4.222, 6.078, 9.268], [4.461, 0.724, 3.017], [6.45, 2.641, 8.686], [2.626, 3.334, 1.295], [1.12, 6.384, 0.656], [8.974, 7.434, 1.248], [4.125, 7.583, 1.846], [8.066, 5.86, 7.846], [5.354, 4.35, 2.222]]}}, "structure_relaxed_by_dft": {"cubic_cell_side_angstrom": 10.304, "positions_angstrom": {"Ni": [[4.057, 5.702, 3.168], [7.189, 4.288, 6.623], [7.68, 2.867, 4.789], [2.288, 1.194, 2.149], [9.339, 3.072, 6.555], [4.583, 2.194, 1.128], [3.072, 5.517, 0.879], [1.07, 4.043, 9.991], [8.355, 3.605, 8.706], [5.15, 8.388, 9.751], [5.078, 7.842, 5.429], [8.96, 0.966, 8.164], [1.066, 2.566, 7.92], [6.622, 3.712, 0.467], [5.689, 4.469, 4.66], [8.97, 7.017, 3.628], [1.972, 6.889, 2.647], [6.342, 7.525, 7.723], [7.086, 0.515, 4.308], [7.576, 7.242, 9.746], [3.801, 3.044, 3.542], [8.205, 3.313, 2.442], [3.076, 2.607, 6.004], [4.611, 1.265, 7.616], [9.571, 1.57, 3.715], [10.059, 0.521, 1.41], [5.406, 9.052, 3.108], [0.892, 8.149, 4.592], [9.972, 7.112, 7.859], [2.706, 9.094, 6.086], [6.909, 1.832, 6.895], [2.788, 0.77, 4.606], [1.592, 6.474, 6.426], [4.917, 3.661, 7.108], [9.247, 9.574, 4.558], [3.242, 9.705, 8.722], [10.136, 5.375, 2.082], [3.46, 5.084, 5.473], [1.951, 6.058, 8.824], [6.277, 6.737, 3.195], [3.752, 7.397, 7.505], [0.468, 8.59, 2.07], [8.033, 1.755, 0.077], [9.851, 3.948, 4.082], [7.79, 5.608, 1.605], [0.677, 1.311, 5.802], [5.558, 6.097, 0.798], [1.93, 4.469, 3.095], [0.862, 0.164, 8.783], [10.298, 9.432, 6.817], [2.584, 1.67, 9.846], [0.411, 2.875, 1.811], [4.95, 0.022, 5.324], [9.504, 5.755, 9.817], [1.185, 4.09, 5.789], [2.926, 9.053, 3.349], [7.215, 6.534, 5.567], [9.404, 5.517, 5.951], [4.024, 3.858, 9.506], [0.126, 8.347, 9.907], [8.307, 9.566, 0.177], [6.663, 0.078, 8.767], [6.23, 0.16, 1.155], [3.848, 9.783, 1.136], [6.139, 5.152, 8.804], [2.655, 7.918, 0.042], [7.374, 9.508, 6.505], [8.065, 9.146, 2.534], [6.097, 2.303, 2.99]], "Si": [[0.693, 5.908, 4.314], [5.067, 9.329, 7.352], [9.181, 7.763, 5.85], [4.773, 0.7, 9.798], [1.457, 2.521, 4.024], [7.83, 5.034, 3.952], [0.179, 4.746, 7.852], [2.387, 0.815, 7.181], [2.724, 4.257, 7.605], [8.574, 8.937, 8.368], [7.946, 1.085, 2.239], [6.521, 8.152, 1.247], [0.904, 10.265, 3.624], [9.029, 3.886, 0.537], [1.693, 9.951, 0.505], [5.353, 2.259, 5.243], [8.745, 1.003, 5.872], [1.643, 8.247, 8.007], [5.308, 5.808, 6.624], [10.303, 1.956, 9.872], [3.005, 7.192, 4.744], [7.1, 8.512, 4.482], [4.219, 6.212, 9.304], [4.435, 0.754, 3.007], [6.153, 2.726, 8.837], [2.663, 3.32, 1.21], [1.055, 6.441, 0.6], [9.018, 7.453, 1.25], [4.088, 7.574, 1.858], [8.069, 5.889, 7.892], [5.688, 4.408, 2.344]]}}, "run_times": ["tight r²SCAN relaxation in our DFT code, 6 runs (100 atoms): 24 to 43 s each on 16 vCPUs (AMD EPYC, Intel Xeon).", "r²SCAN relaxations in our DFT code at a strain of each sign, 27 runs (100 atoms): 35 to 146 s each on 16 vCPUs (AMD EPYC, Intel Xeon)."]}